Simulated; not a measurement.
{"series": "Atoms on an outer site of N, in monolayer WSi₂N₄", "what_changes": "what is put in", "about": "These values are gathered from the members' own records, and the series may have further members that aren't given here. A pair of members is compared in the methods that have both. The methods disagree on it if two put it in opposite orders, each by more than any stated margin, and it's otherwise too close to tell if one is within that margin. Signs are counted likewise. A percentage is null where the mean size is within the margin. Agreement between methods doesn't show that they're right.", "quantities": [{"quantity": "the neutral defect's formation energy, with every element from its own phase, in eV", "methods_and_checks": ["Plane-wave DFT, of single defects or pairs in free-standing monolayers, in cells of 72 to 252 sites at Γ, with no spin–orbit coupling. Each charge's lowest shape and spin was searched for, and charged cells are corrected to a lone defect. HSE06, r²SCAN+rVV10 and rev-vdW-DF2 are relaxed on their own lattices. The screened hybrid, whose exact exchange follows the sheet's screening, is a single point on HSE06's structure. X_Y is X on a site of Y, v a vacancy, ad an adatom and i an interstitial. The levels missed their lab check, by about 15% of the gap against 12 that were measured on substrates, and ordered those no better than chance. HSE06's type of doping was right in 24 of 26 cases. No formation energy was checked against a measurement."], "members": [{"member": "v_N", "HSE06": 5.54, "r²SCAN+rVV10": 5.72, "rev-vdW-DF2": 5.28}, {"member": "C_N", "note": "A carrier spreads over the cell, so this value depends on the cell's size. In r²SCAN+rVV10 it moves by +0.13 eV from Γ to the zone's boundary.", "HSE06": 3.45, "r²SCAN+rVV10": 3.36, "rev-vdW-DF2": 3.13}, {"member": "O_N", "HSE06": 0.77, "r²SCAN+rVV10": 0.67, "rev-vdW-DF2": 0.56}, {"member": "F_N", "HSE06": 1.07, "r²SCAN+rVV10": 1.12, "rev-vdW-DF2": 0.84}, {"member": "Si_N", "note": "A carrier spreads over the cell, so this value depends on the cell's size. In r²SCAN+rVV10 it moves by +0.14 eV from Γ to the zone's boundary.", "HSE06": 5.4, "r²SCAN+rVV10": 5.39, "rev-vdW-DF2": 4.79}, {"member": "P_N", "HSE06": 2.46, "r²SCAN+rVV10": 2.7, "rev-vdW-DF2": 2.45}, {"member": "S_N", "HSE06": 3.82, "r²SCAN+rVV10": 3.91, "rev-vdW-DF2": 3.71}, {"member": "Se_N", "HSE06": 4.31, "r²SCAN+rVV10": 4.47, "rev-vdW-DF2": 4.24}, {"member": "Te_N", "HSE06": 5.27, "r²SCAN+rVV10": 5.45, "rev-vdW-DF2": 5.08}, {"member": "W_N", "HSE06": 8.71, "r²SCAN+rVV10": 9.11, "rev-vdW-DF2": 8.74}], "agreement": {"margin": 0.1, "all methods": {"on_each_member's_sign": {"agree": 10, "disagree": 0}, "on_each_pair's_order": {"agree": 44, "disagree": 1}}, "r²SCAN+rVV10 against HSE06": {"on_each_member's_sign": {"agree": 10, "disagree": 0}, "on_each_pair's_order": {"agree": 44, "disagree": 0, "too_close_to_tell": 1}, "mean_difference": 0.11, "mean_absolute_difference_as_percent_of_the_mean_size": 3.7, "mean_absolute_difference_in_changes_between_members_as_percent_of_their_mean_size": 6.7}, "rev-vdW-DF2 against HSE06": {"on_each_member's_sign": {"agree": 10, "disagree": 0}, "on_each_pair's_order": {"agree": 44, "disagree": 1}, "mean_difference": -0.198, "mean_absolute_difference_as_percent_of_the_mean_size": 5.0, "mean_absolute_difference_in_changes_between_members_as_percent_of_their_mean_size": 7.5}}}, {"quantity": "the (+1/0) level, in eV above the middle of each method's own gap", "methods_and_checks": ["Plane-wave DFT, of single defects or pairs in free-standing monolayers, in cells of 72 to 252 sites at Γ, with no spin–orbit coupling. Each charge's lowest shape and spin was searched for, and charged cells are corrected to a lone defect. HSE06, r²SCAN+rVV10 and rev-vdW-DF2 are relaxed on their own lattices. The screened hybrid, whose exact exchange follows the sheet's screening, is a single point on HSE06's structure. X_Y is X on a site of Y, v a vacancy, ad an adatom and i an interstitial. The levels missed their lab check, by about 15% of the gap against 12 that were measured on substrates, and ordered those no better than chance. HSE06's type of doping was right in 24 of 26 cases. No formation energy was checked against a measurement."], "members": [{"member": "v_N", "note": "HSE06's gap is 2.64 eV.", "HSE06": -1.0, "screened hybrid": -1.03, "r²SCAN+rVV10": -1.1, "rev-vdW-DF2": -1.03}, {"member": "C_N", "note": "No such level was found in or near the gap."}, {"member": "O_N", "note": "HSE06's gap is 2.64 eV. In HSE06 the charge 0 is never the lowest (negative U).", "HSE06": 0.79, "screened hybrid": 0.76, "r²SCAN+rVV10": 0.62, "rev-vdW-DF2": 0.6}, {"member": "F_N", "note": "No such level was found in or near the gap."}, {"member": "Si_N", "note": "No such level was found in or near the gap."}, {"member": "P_N", "note": "No such level was found in or near the gap."}, {"member": "S_N", "note": "HSE06's gap is 2.64 eV. In HSE06 the charge 0 is never the lowest (negative U).", "HSE06": 0.69, "screened hybrid": 0.66, "r²SCAN+rVV10": 0.51, "rev-vdW-DF2": 0.5}, {"member": "Se_N", "note": "HSE06's gap is 2.64 eV. In HSE06 the charge 0 is never the lowest (negative U).", "HSE06": 0.45, "screened hybrid": 0.44, "r²SCAN+rVV10": 0.29, "rev-vdW-DF2": 0.26}, {"member": "Te_N", "note": "HSE06's gap is 2.64 eV.", "HSE06": 0.0, "screened hybrid": -0.02, "r²SCAN+rVV10": -0.16, "rev-vdW-DF2": -0.17}, {"member": "W_N", "note": "No such level was found in or near the gap."}], "agreement": {"margin": 0.1, "all methods": {"on_each_member's_sign": {"agree": 4, "disagree": 0, "too_close_to_tell": 1}, "on_each_pair's_order": {"agree": 9, "disagree": 0, "too_close_to_tell": 1}}, "screened hybrid against HSE06": {"on_each_member's_sign": {"agree": 4, "disagree": 0, "too_close_to_tell": 1}, "on_each_pair's_order": {"agree": 9, "disagree": 0, "too_close_to_tell": 1}, "mean_difference": -0.024, "mean_absolute_difference_as_percent_of_the_mean_size": 4.1, "mean_absolute_difference_in_changes_between_members_as_percent_of_their_mean_size": 1.2}, "r²SCAN+rVV10 against HSE06": {"on_each_member's_sign": {"agree": 4, "disagree": 0, "too_close_to_tell": 1}, "on_each_pair's_order": {"agree": 9, "disagree": 0, "too_close_to_tell": 1}, "mean_difference": -0.154, "mean_absolute_difference_as_percent_of_the_mean_size": 26.3, "mean_absolute_difference_in_changes_between_members_as_percent_of_their_mean_size": 4.0}, "rev-vdW-DF2 against HSE06": {"on_each_member's_sign": {"agree": 4, "disagree": 0, "too_close_to_tell": 1}, "on_each_pair's_order": {"agree": 9, "disagree": 0, "too_close_to_tell": 1}, "mean_difference": -0.154, "mean_absolute_difference_as_percent_of_the_mean_size": 26.3, "mean_absolute_difference_in_changes_between_members_as_percent_of_their_mean_size": 8.0}}}, {"quantity": "the (0/-1) level, in eV above the middle of each method's own gap", "methods_and_checks": ["Plane-wave DFT, of single defects or pairs in free-standing monolayers, in cells of 72 to 252 sites at Γ, with no spin–orbit coupling. Each charge's lowest shape and spin was searched for, and charged cells are corrected to a lone defect. HSE06, r²SCAN+rVV10 and rev-vdW-DF2 are relaxed on their own lattices. The screened hybrid, whose exact exchange follows the sheet's screening, is a single point on HSE06's structure. X_Y is X on a site of Y, v a vacancy, ad an adatom and i an interstitial. The levels missed their lab check, by about 15% of the gap against 12 that were measured on substrates, and ordered those no better than chance. HSE06's type of doping was right in 24 of 26 cases. No formation energy was checked against a measurement."], "members": [{"member": "v_N", "note": "HSE06's gap is 2.64 eV.", "HSE06": -0.02, "screened hybrid": 0.09, "r²SCAN+rVV10": -0.01, "rev-vdW-DF2": -0.17}, {"member": "C_N", "note": "HSE06's gap is 2.64 eV. A carrier spreads over the cell, so this is a shallow, band-like level whose depth is mostly set by the cell's size, above all in the screened hybrid. In r²SCAN+rVV10 it moves by -0.13 eV from Γ to the zone's boundary.", "HSE06": -0.87, "screened hybrid": -0.82, "r²SCAN+rVV10": -0.73, "rev-vdW-DF2": -0.65}, {"member": "O_N", "note": "HSE06's gap is 2.64 eV. In HSE06 the charge 0 is never the lowest (negative U).", "HSE06": 0.51, "screened hybrid": 0.64, "r²SCAN+rVV10": 0.54, "rev-vdW-DF2": 0.31}, {"member": "F_N", "note": "HSE06's gap is 2.64 eV.", "HSE06": 0.62, "screened hybrid": 0.59, "r²SCAN+rVV10": 0.46, "rev-vdW-DF2": 0.5}, {"member": "Si_N", "note": "HSE06's gap is 2.64 eV. A carrier spreads over the cell, so this is a shallow, band-like level whose depth is mostly set by the cell's size, above all in the screened hybrid. In r²SCAN+rVV10 it moves by -0.15 eV from Γ to the zone's boundary.", "HSE06": -0.87, "screened hybrid": -0.83, "r²SCAN+rVV10": -0.74, "rev-vdW-DF2": -0.66}, {"member": "P_N", "note": "No such level was found in or near the gap."}, {"member": "S_N", "note": "HSE06's gap is 2.64 eV. In HSE06 the charge 0 is never the lowest (negative U).", "HSE06": 0.55, "screened hybrid": 0.67, "r²SCAN+rVV10": 0.54, "rev-vdW-DF2": 0.32}, {"member": "Se_N", "note": "HSE06's gap is 2.64 eV. In HSE06 the charge 0 is never the lowest (negative U).", "HSE06": 0.41, "screened hybrid": 0.51, "r²SCAN+rVV10": 0.39, "rev-vdW-DF2": 0.2}, {"member": "Te_N", "note": "HSE06's gap is 2.64 eV.", "HSE06": 0.24, "screened hybrid": 0.32, "r²SCAN+rVV10": 0.18, "rev-vdW-DF2": 0.05}, {"member": "W_N", "note": "HSE06's gap is 2.64 eV.", "HSE06": 0.4, "screened hybrid": 0.44, "r²SCAN+rVV10": 0.33, "rev-vdW-DF2": 0.07}], "agreement": {"margin": 0.1, "all methods": {"on_each_member's_sign": {"agree": 6, "disagree": 0, "too_close_to_tell": 3}, "on_each_pair's_order": {"agree": 28, "disagree": 0, "too_close_to_tell": 8}}, "screened hybrid against HSE06": {"on_each_member's_sign": {"agree": 8, "disagree": 0, "too_close_to_tell": 1}, "on_each_pair's_order": {"agree": 29, "disagree": 0, "too_close_to_tell": 7}, "mean_difference": 0.0711, "mean_absolute_difference_as_percent_of_the_mean_size": 15.6, "mean_absolute_difference_in_changes_between_members_as_percent_of_their_mean_size": 9.3}, "r²SCAN+rVV10 against HSE06": {"on_each_member's_sign": {"agree": 8, "disagree": 0, "too_close_to_tell": 1}, "on_each_pair's_order": {"agree": 29, "disagree": 0, "too_close_to_tell": 7}, "mean_difference": -0.00111, "mean_absolute_difference_as_percent_of_the_mean_size": 14.0, "mean_absolute_difference_in_changes_between_members_as_percent_of_their_mean_size": 17.6}, "rev-vdW-DF2 against HSE06": {"on_each_member's_sign": {"agree": 6, "disagree": 0, "too_close_to_tell": 3}, "on_each_pair's_order": {"agree": 30, "disagree": 0, "too_close_to_tell": 6}, "mean_difference": -0.111, "mean_absolute_difference_as_percent_of_the_mean_size": 41.4, "mean_absolute_difference_in_changes_between_members_as_percent_of_their_mean_size": 32.8}}}]}